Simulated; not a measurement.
{"material": "HfO2 with Y on 6.25% of the cation sites and compensating vacancies on 1.56% of the O sites, with the dopants in quasi-random arrangement 3, stress-free", "series": ["HfO2 with 2 Y on cation sites and 1 anion vacancy, in a cell of 32 formula units, stress-free: the dopants' arrangement changes", "HfO2 with 2 X on cation sites and 1 anion vacancy, in a cell of 32 formula units, with the dopants in quasi-random arrangement 3, stress-free: the element X changes", "HfO2 with 2n Y on cation sites and n anion vacancies, in a cell of 32 formula units, with the dopants in quasi-random arrangement 3, stress-free: the number n changes"], "method": "Plane-wave PAW DFT in our DFT code, with static nuclei, in a neutral periodic cell of 32 formula units, Hf30Y2O63. Structures were searched with the learned potential PET-MAD, which also proposed the steps, and relaxed on r²SCAN+rVV10's forces at the k-point (¼, ¼, ¼). Values in r²SCAN, PBEsol and LDA are each relaxed again in that functional, on its own lattice, and HSE06's are single points on the r²SCAN+rVV10 structures. Energies, gaps and charges are taken on four k-points that include Γ, after a search for lower electronic states, which also tries spin in the main method, and in the others if the gap is narrow. A gap is between the last filled and the first empty level there, a defect's included. The smooth cutoff is centred at 570 eV, or 510 eV in HSE06. The cell's edges are free and its angles held, but for the monoclinic phase's own. The polar phase's long axis is a, its polar and spacer layers alternate along b, and its polar axis is c. Space groups are those of the pure oxides. Each phase was tested for a plateau by relaxing its atoms further, towards 0.001 eV/Å, and then its cell if they moved, and any fall of over 0.5 meV per formula unit was kept. The cations are in one fixed quasi-random arrangement. Coordinations are Hoppe's effective ones, with their weighted bond lengths. PET-MAD tried each compensating vacancy or guest anion on each site in turn, separately in each stress-free phase. The search for the tetragonal phase leans against forms in which Hf and Zr lose their eighth bond, and of two searches for a sevenfold phase, one that keeps it whole is preferred to one that half collapses. Two cells' levels are lined up by the mean electrostatic potential at their O atoms. There is no vibrational, surface or interface energy.", "known_errors": ["The checks against measurements give mean differences, for r²SCAN+rVV10 unless another method is named. Our marks were set beforehand. A value's is in brackets, and changes between compositions or stresses have to be within 50% of their size, with 80% going the right way.", "The polar phase's lattice constants, against measured ones of HfO2 with Ce, Y or Zr and of ZrO2: 0.6% off on 16 values (mark 1%). This met our marks.", "The HSE06 gap, against a film of Hf0.5Zr0.5O2: 6% too high on 1 value (mark 10%). This met our marks.", "The tetragonal phase's energy over the monoclinic's at 0 K, against the heats of that change in hot HfO2 and ZrO2: 28% too high on 2 values (mark 30%); the change is 98% off. This missed our marks.", "Whether the dopants with which one lab found a high remanent polarisation (Y, La, Sr, Ba, Nd, Sm and Er) favour polar over monoclinic HfO2, at 6.25%, more than those with a low one (Al, Ga, In, Mg, Co and Ni): 42 of 42 pairs go the right way. This met our marks. The order within either group wasn't tested.", "Which way HfO2's phases move with more Y, Sr, Ba, Mg or Ce, against experiment: 5 of 6 go the right way. This met our marks. The wrong one is Mg's.", "Other dopants weren't checked, nor the effects of vacancies or strain.", "VASP's r²SCAN+rVV10 differs by 6% on 23 energies (of 36 meV per formula unit on average).", "In undoped crystals, on 33 energies (of 47 meV per formula unit on average), the differences from the RPA are 6% for r²SCAN+rVV10, 33% for r²SCAN, 13% for PBEsol, 35% for LDA and 50% for HSE06.", "A doped cell's stress-free phases are searched twice, the second time harder. So a lower form may remain.", "Another quasi-random arrangement of the dopants changed 84 energies between phases by 24% on average, and 28 meV per formula unit at most."], "doubts": ["Some of these results are doubtful; see the notes after them."], "energy_over_the_polar_phase_meV_per_formula_unit": {"monoclinic (P2₁/c)": {"r²SCAN+rVV10": -34.6, "r²SCAN": -51.6, "PBEsol": -50.7, "HSE06": -60.2, "methods_agree_on_the_sign": "yes"}, "antipolar orthorhombic (Pbca)": {"r²SCAN+rVV10": -15.8, "r²SCAN": -12.3, "PBEsol": -11.3, "HSE06": -8.5, "methods_agree_on_the_sign": "yes"}, "tetragonal (P4₂/nmc)": {"r²SCAN+rVV10": 37.8, "r²SCAN": 37.4, "PBEsol": 35.2, "HSE06": 37.6, "methods_agree_on_the_sign": "yes"}, "non-polar orthorhombic (Pbcn)": {"r²SCAN+rVV10": 78.1, "r²SCAN": 38.6, "PBEsol": 75.4, "HSE06": 20.4, "methods_agree_on_the_sign": "yes among these, but there is no value in LDA"}}, "lowest_of_these": {"r²SCAN+rVV10": "monoclinic", "r²SCAN": "monoclinic", "PBEsol": "monoclinic", "LDA": "monoclinic", "HSE06": "monoclinic"}, "changes": {"from": "HfO2 with Y on 6.25% of the cation sites and compensating vacancies on 1.56% of the O sites, stress-free", "the polar phase's own energy, in meV per formula unit": {"r²SCAN+rVV10": 3.0, "r²SCAN": 2.1, "PBEsol": 2.3, "LDA": 3.1, "HSE06": 1.6, "methods_agree_on_the_sign": "too close to tell"}, "the monoclinic (P2₁/c) phase's energy over the polar phase's, in meV per formula unit": {"r²SCAN+rVV10": -1.2, "r²SCAN": -1.6, "PBEsol": -1.1, "LDA": -0.9, "HSE06": -1.3, "methods_agree_on_the_sign": "too close to tell"}, "the antipolar orthorhombic (Pbca) phase's energy over the polar phase's, in meV per formula unit": {"r²SCAN+rVV10": -1.4, "r²SCAN": -0.5, "PBEsol": -1.1, "LDA": -2.0, "HSE06": 0.3, "methods_agree_on_the_sign": "too close to tell"}, "the tetragonal (P4₂/nmc) phase's energy over the polar phase's, in meV per formula unit": {"r²SCAN+rVV10": -3.0, "r²SCAN": -4.7, "PBEsol": -2.3, "HSE06": -1.6, "methods_agree_on_the_sign": "too close to tell", "note": "The other case's record lists a doubt on this."}, "the non-polar orthorhombic (Pbcn) phase's energy over the polar phase's, in meV per formula unit": {"r²SCAN+rVV10": -11.3, "r²SCAN": -10.0, "PBEsol": -9.8, "HSE06": -9.5, "methods_agree_on_the_sign": "yes among these, but there is no value in LDA", "note": "The other case's record lists a doubt on this."}, "the polar phase's gap, in eV": {"r²SCAN+rVV10": 0.27, "r²SCAN": 0.26, "PBEsol": 0.23, "LDA": 0.23, "HSE06": 0.28, "methods_agree_on_the_sign": "yes"}, "the polar phase's last filled and first empty levels, in eV": {"HSE06": [0.01, 0.28]}}, "phases": {"polar orthorhombic (Pca2₁)": {"search": "PET-MAD relaxed 91 starts, of which 91 kept this phase, and r²SCAN+rVV10 refined 18.", "r²SCAN+rVV10": {"a_b_c_A": [5.24, 5.042, 5.078], "volume_per_cation_site_A3": 33.54, "by_element": {"Y": {"coordination": 6.8, "bond_A": 2.279, "bader_charge_e": 2.25}, "Hf": {"coordination": 6.7, "bond_A": 2.128, "bader_charge_e": 2.73}, "O": {"coordination": 3.4, "bond_A": 2.133, "bader_charge_e": -1.37}}, "mean_anion_shifts_from_fluorite_A": {"tetragonal_along_a": 0.331, "polar_along_c": 0.267, "antipolar_along_c": 0.266}, "rms_shift_from_the_pure_phase_A": 0.11}, "r²SCAN": {"a_b_c_A": [5.255, 5.054, 5.094]}, "PBEsol": {"a_b_c_A": [5.236, 5.041, 5.076]}, "LDA": {"a_b_c_A": [5.189, 5.0, 5.032]}, "gap_eV": {"r²SCAN+rVV10": 4.1, "r²SCAN": 4.17, "PBEsol": 3.65, "LDA": 3.61, "HSE06": 5.22}, "lowest_sites_found": [{"what": "anion vacancy", "bonded_sites": ["Hf", "Hf", "Hf"], "nearest_dopant_A": 3.4}]}, "monoclinic (P2₁/c)": {"search": "PET-MAD relaxed 91 starts, of which 91 kept this phase, and r²SCAN+rVV10 refined 10.", "r²SCAN+rVV10": {"a_b_c_A": [5.283, 5.123, 5.195], "angles_deg": [90.0, 90.0, 99.3], "volume_per_cation_site_A3": 34.69, "by_element": {"Y": {"coordination": 6.7, "bond_A": 2.26, "bader_charge_e": 2.24}, "Hf": {"coordination": 6.6, "bond_A": 2.123, "bader_charge_e": 2.72}, "O": {"coordination": 3.4, "bond_A": 2.129, "bader_charge_e": -1.36}}}, "r²SCAN": {"a_b_c_A": [5.313, 5.146, 5.195], "angles_deg": [90.0, 90.0, 99.5]}, "PBEsol": {"a_b_c_A": [5.29, 5.128, 5.188], "angles_deg": [90.0, 90.0, 99.6]}, "LDA": {"a_b_c_A": [5.234, 5.079, 5.153], "angles_deg": [90.0, 90.0, 99.5]}, "gap_eV": {"r²SCAN+rVV10": 4.08, "r²SCAN": 4.13, "PBEsol": 3.63, "LDA": 3.58, "HSE06": 5.21}, "last_filled_and_first_empty_levels'_shifts_from_the_polar_phase_eV": {"HSE06": [0.04, 0.03]}, "lowest_sites_found": [{"what": "anion vacancy", "bonded_sites": ["Hf", "Hf", "Hf"], "nearest_dopant_A": 3.9}]}, "antipolar orthorhombic (Pbca)": {"search": "PET-MAD relaxed 91 starts, of which 90 kept this phase, and r²SCAN+rVV10 refined 18.", "r²SCAN+rVV10": {"a_b_c_A": [5.236, 5.022, 5.068], "volume_per_cation_site_A3": 33.31, "by_element": {"Y": {"coordination": 6.9, "bond_A": 2.278, "bader_charge_e": 2.25}, "Hf": {"coordination": 6.7, "bond_A": 2.128, "bader_charge_e": 2.73}, "O": {"coordination": 3.4, "bond_A": 2.132, "bader_charge_e": -1.37}}}, "r²SCAN": {"a_b_c_A": [5.246, 5.037, 5.083]}, "PBEsol": {"a_b_c_A": [5.233, 5.021, 5.066]}, "LDA": {"a_b_c_A": [5.191, 4.979, 5.021]}, "gap_eV": {"r²SCAN+rVV10": 4.28, "r²SCAN": 4.35, "PBEsol": 3.79, "LDA": 3.76, "HSE06": 5.38}, "last_filled_and_first_empty_levels'_shifts_from_the_polar_phase_eV": {"HSE06": [-0.12, 0.03]}, "lowest_sites_found": [{"what": "anion vacancy", "bonded_sites": ["Hf", "Hf", "Hf", "Hf"], "nearest_dopant_A": 4.5}]}, "tetragonal (P4₂/nmc)": {"search": "PET-MAD relaxed 107 starts, of which 107 kept this phase, and r²SCAN+rVV10 refined 18.", "r²SCAN+rVV10": {"a_b_c_A": [5.152, 5.073, 5.065], "volume_per_cation_site_A3": 33.09, "by_element": {"Y": {"coordination": 7.7, "bond_A": 2.313, "bader_charge_e": 2.26}, "Hf": {"coordination": 6.7, "bond_A": 2.142, "bader_charge_e": 2.74}, "O": {"coordination": 3.4, "bond_A": 2.151, "bader_charge_e": -1.38}}, "rms_shift_from_the_pure_phase_A": 0.14, "share_of_Hf_and_Zr_with_eight_bonds_of_those_that_vacancies_allow": 0.99}, "r²SCAN": {"a_b_c_A": [5.17, 5.106, 5.107]}, "PBEsol": {"a_b_c_A": [5.145, 5.07, 5.062]}, "LDA": {"a_b_c_A": [5.082, 5.03, 5.019]}, "gap_eV": {"r²SCAN+rVV10": 4.97, "r²SCAN": 4.83, "PBEsol": 4.4, "LDA": 4.3, "HSE06": 6.1}, "last_filled_and_first_empty_levels'_shifts_from_the_polar_phase_eV": {"HSE06": [-0.12, 0.77]}, "lowest_sites_found": [{"what": "anion vacancy", "bonded_sites": ["Hf", "Hf", "Hf", "Hf"], "nearest_dopant_A": 4.0}]}, "non-polar orthorhombic (Pbcn)": {"search": "PET-MAD relaxed 91 starts, of which 91 kept this phase, and r²SCAN+rVV10 refined 18.", "r²SCAN+rVV10": {"a_b_c_A": [5.646, 4.96, 5.197], "volume_per_cation_site_A3": 36.38, "by_element": {"Y": {"coordination": 5.4, "bond_A": 2.231, "bader_charge_e": 2.25}, "Hf": {"coordination": 5.8, "bond_A": 2.078, "bader_charge_e": 2.73}, "O": {"coordination": 2.9, "bond_A": 2.084, "bader_charge_e": -1.37}}}, "r²SCAN": {"a_b_c_A": [5.711, 4.945, 5.23]}, "PBEsol": {"a_b_c_A": [5.661, 4.954, 5.199]}, "gap_eV": {"r²SCAN+rVV10": 4.12, "r²SCAN": 4.14, "PBEsol": 3.75, "HSE06": 5.24}, "last_filled_and_first_empty_levels'_shifts_from_the_polar_phase_eV": {"HSE06": [-0.38, -0.35]}, "lowest_sites_found": [{"what": "anion vacancy", "bonded_sites": ["Hf", "Hf", "Y"], "nearest_dopant_A": 2.0}]}}, "r²SCAN+rVV10_structure_of_the_polar_phase": {"cell_A": [[10.479, 0.0, 0.0], [0.0, 10.084, 0.0], [0.0, 0.0, 10.157]], "fractional_positions": {"Y": "0.0141 0.0057 0.0018; 0.2601 0.2426 0.5091", "Hf": "0.0078 0.0140 0.4831; 0.9826 0.2441 0.2460; 0.9858 0.2350 0.7513; 0.0163 0.5034 0.0046; 0.0177 0.5095 0.4950; 0.9846 0.7424 0.2476; 0.9731 0.7179 0.7584; 0.2364 0.0113 0.2530; 0.2538 0.0123 0.7610; 0.2676 0.2443 0.0029; 0.2345 0.5114 0.2503; 0.2334 0.5074 0.7522; 0.2666 0.7402 0.9982; 0.2654 0.7431 0.4982; 0.5185 0.0094 0.0021; 0.5172 0.0108 0.4984; 0.4822 0.2438 0.2524; 0.4886 0.2440 0.7541; 0.5173 0.5089 0.0021; 0.5154 0.5109 0.4959; 0.4834 0.7434 0.2493; 0.4831 0.7403 0.7480; 0.7328 0.0118 0.2471; 0.7351 0.0080 0.7470; 0.7662 0.2415 0.9983; 0.7659 0.2447 0.5000; 0.7341 0.5106 0.2494; 0.7290 0.5037 0.7458; 0.7648 0.7414 0.9996; 0.7666 0.7423 0.4977", "O": "0.1375 0.1497 0.1299; 0.1097 0.1441 0.3727; 0.1226 0.0944 0.6349; 0.1305 0.1530 0.8719; 0.0665 0.4132 0.1816; 0.1816 0.4233 0.4259; 0.0739 0.3984 0.6699; 0.1866 0.4136 0.9356; 0.1340 0.6467 0.1238; 0.1164 0.6516 0.3740; 0.1257 0.6516 0.6274; 0.1138 0.6352 0.8762; 0.0724 0.9092 0.1928; 0.1805 0.9116 0.4377; 0.1780 0.8941 0.9046; 0.3841 0.1070 0.1271; 0.3723 0.1006 0.3757; 0.3934 0.1038 0.6338; 0.3742 0.1076 0.8828; 0.3175 0.3437 0.1825; 0.4368 0.3452 0.4274; 0.3190 0.3376 0.7020; 0.4386 0.3396 0.9371; 0.3850 0.6086 0.1234; 0.3677 0.6094 0.3725; 0.3802 0.6034 0.6239; 0.3662 0.6067 0.8741; 0.3185 0.8444 0.1734; 0.4326 0.8411 0.4287; 0.3132 0.8405 0.6760; 0.4313 0.8447 0.9236; 0.6319 0.1472 0.1244; 0.6185 0.1475 0.3752; 0.6369 0.1442 0.6253; 0.6191 0.1425 0.8752; 0.5681 0.4123 0.1812; 0.6859 0.4145 0.4310; 0.5659 0.4101 0.6754; 0.6830 0.4092 0.9267; 0.6335 0.6460 0.1256; 0.6174 0.6480 0.3740; 0.6331 0.6473 0.6246; 0.6157 0.6445 0.8739; 0.5686 0.9104 0.1786; 0.6844 0.9110 0.4282; 0.5727 0.9051 0.6771; 0.6838 0.9095 0.9273; 0.8762 0.1133 0.1277; 0.8640 0.1090 0.3721; 0.8844 0.1056 0.6192; 0.8637 0.1090 0.8680; 0.8180 0.3473 0.1748; 0.9330 0.3416 0.4271; 0.8184 0.3378 0.6813; 0.9377 0.3356 0.9298; 0.8829 0.6079 0.1227; 0.8672 0.6079 0.3738; 0.8771 0.5980 0.6240; 0.8647 0.5944 0.8728; 0.8196 0.8458 0.1731; 0.9319 0.8403 0.4259; 0.8400 0.8477 0.6716; 0.9272 0.8266 0.9200"}}, "notes_on_the_results": {"doubts": ["Of the Hf and Zr that could have eight bonds in the tetragonal cell, fewer keep them in r²SCAN (27%) than in r²SCAN+rVV10 (99%). So that cell has distorted there, and part of the difference between the functionals is one of structure.", "In LDA, the Pbcn phase relaxed to a structure nearer to the polar phase. It ended 0.10 Å rms from the pure polar phase, with 0 atoms over 0.7 Å from its sites, and 7% of the way to the antipolar phase."]}, "run_times": ["one phase's search with PET-MAD, and its r²SCAN+rVV10 relaxations in our DFT code, 3 runs (95 atoms): 595 to 1,115 s each on 4 vCPUs (AMD EPYC).", "one phase's search with PET-MAD, and its r²SCAN+rVV10 relaxations in our DFT code, 5 runs (95 atoms): 1,311 to 2,158 s each on 8 vCPUs (AMD EPYC 9755, Intel Xeon).", "tighter r²SCAN+rVV10 relaxations of the phases in our DFT code, 5 runs (95 atoms): 65 to 83 s each on 8 vCPUs (AMD EPYC 9755).", "one phase's search with PET-MAD, and its r²SCAN+rVV10 relaxations in our DFT code, 2 runs (95 atoms): 232 to 329 s each on 16 vCPUs (AMD EPYC).", "r²SCAN+rVV10 single points in our DFT code, with a search for lower electronic states and Bader charges (95 atoms): 1,832 s on 8 vCPUs (AMD EPYC 9755).", "the phases, bands and saddle relaxed again in r²SCAN, in our DFT code, with steps from PET-MAD (95 atoms): 2,598 s on 8 vCPUs (AMD EPYC 9755).", "tighter r²SCAN relaxations of the phases in our DFT code (95 atoms): 313 s on 8 vCPUs (AMD EPYC 9755).", "r²SCAN single points in our DFT code, with a search for lower electronic states (95 atoms): 1,032 s on 8 vCPUs (AMD EPYC 9755).", "the phases, bands and saddle relaxed again in PBEsol, in our DFT code, with steps from PET-MAD (95 atoms): 1,513 s on 8 vCPUs (AMD EPYC 9755).", "tighter PBEsol relaxations of the phases in our DFT code (95 atoms): 279 s on 8 vCPUs (AMD EPYC 9755).", "PBEsol single points in our DFT code, with a search for lower electronic states (95 atoms): 266 s on 8 vCPUs (AMD EPYC 9755).", "the phases, bands and saddle relaxed again in LDA, in our DFT code, with steps from PET-MAD (95 atoms): 3,210 s on 8 vCPUs (AMD EPYC 9755).", "tighter LDA relaxations of the phases in our DFT code (95 atoms): 204 s on 8 vCPUs (AMD EPYC 9755).", "LDA single points in our DFT code, with a search for lower electronic states (95 atoms): 191 s on 8 vCPUs (AMD EPYC 9755).", "HSE06 single points in our DFT code, with a search for lower electronic states, 2 runs (95 atoms): 80 to 89 s each on one H100.", "r²SCAN+rVV10 single points in our DFT code, with a search for lower electronic states (95 atoms): 204 s on 8 vCPUs (AMD EPYC 9755)."]}